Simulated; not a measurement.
{"formula": "Ca2MgWO6", "space_group": "P2_1/c", "property": "point defect", "of": {"defect": "Mg vacancy"}, "method": {"name": "r²SCAN supercell at one k-point, searched from several starting structures in PBEsol, corrected for its size, and set against HSE06's band edges", "program": "VASP 6.6.1, with our DFT code for the band edges and the permittivity, and pydefect 0.10.1 for the correction", "known_error": "This sort of defect wasn't checked systematically, but donors' levels deeper than 0.1 eV were 0.4 eV from measured ones on average, and anion vacancies' 0.6 eV, and localised holes were up to 0.8 eV too deep; formation energies were 0.5 eV off for Schottky and Frenkel pairs, nearly all in halides, and a like calculation of neutral oxygen vacancies was 0.8 eV off."}, "notes": ["Charges from +4 to −2 were calculated, in a supercell of 80 atoms whose images lie 10.8 Å apart. There, at one mean-value k-point, away from Γ, VASP relaxed 55 defect structures with PBEsol, and then, with r²SCAN, the best at each charge that the defect held. A relaxation stops, often at its first step in the second functional, once it is predicted to gain under 4 meV more in the first or 8 meV in the second, and that gain is counted. One that runs out of steps may have up to 50 meV left. The size correction (after Kumagai and Oba) uses a static permittivity of 18 to 21 by axis.", "At a charge of 0 or above, the vacancy's holes can bond the anions around it in many ways. So further starting structures brought those anions together, or moved one towards the empty site. The most promising new structures, if any, were also relaxed in r²SCAN, and count where it finds them clearly lower. A still lower one isn't ruled out.", "The remaining notes are on the crystal's structure and ground state.", "In a wide-gap oxide of Ti, V, Nb, Ta, Mo or W, the gap in r²SCAN is typically 0 to 15% below the measured edge of absorption, by our tests."], "caution": "Some of these results are doubtful; see the notes after them.", "values": {"host_band_gap_eV": 4.85, "stable_charges": [4, 2, -1, -2], "further_charges_may_be_stable": true, "transition_levels": [{"charges": "+4/+2", "above_valence_band_eV": null, "below_conduction_band_eV": null}, {"charges": "+2/-1", "above_valence_band_eV": 1.29, "below_conduction_band_eV": 3.56}, {"charges": "-1/-2", "above_valence_band_eV": 1.48, "below_conduction_band_eV": 3.37, "kind": "hole localised at the defect"}], "formation_energy_with_fermi_level_at_valence_band_top_eV": {"+4": null, "+3": null, "+2": null, "+1": 3.04, "0": 4.7, "-1": 5.46, "-2": 6.94}, "formation_energy_with_fermi_level_in_mid_gap_eV": 2.09, "growth_for_these_energies": {"favours_the_defect": "most", "chemical_potentials_from_elements_at_0_K_eV": {"Mg": -5.07}, "in_equilibrium_with": ["O₂ gas at 1000 K and 1 bar", "solid CaWO₄ from the Materials Project", "solid Ca₃WO₆ from the Materials Project"]}, "opposite_growth": {"chemical_potentials_from_elements_at_0_K_eV": {"Mg": -2.21}, "in_equilibrium_with": ["elemental W", "solid MgO from the Materials Project", "solid Ca₃WO₆ from the Materials Project"], "adds_to_formation_energy_eV": 2.85}, "unpaired_electrons": {"+4": 0, "+2": 0, "-1": 1, "-2": 0}}, "structure": {"cell": {"a": 5.402, "b": 5.556, "c": 9.396, "beta": 124.95}, "sites": [["Ca", "4e", 0.2362, 0.0509, 0.7478], ["Mg", "2a", 0, 0, 0], ["W", "2d", 0.5, 0, 0.5], ["O", "4e", 0.17, 0.1953, 0.4563], ["O", "4e", 0.2589, 0.7162, 0.4509], ["O", "4e", 0.3483, 0.0276, 0.2595]], "relaxed_in": "r²SCAN", "starting_structure": "a measured one from the Crystallography Open Database"}, "ground_state": {"method": "r²SCAN", "program": "our DFT code", "energy_above_hull_meV_per_atom": 0, "magnetic_order": "none"}, "notes_on_the_results": {"notes": ["Aligned by the mean electrostatic potential, HSE06's valence-band top lies 0.74 eV below r²SCAN's, and its conduction-band bottom 0.39 eV above r²SCAN's, whose gap is 3.72 eV with the supercell's settings. These values leave out spin–orbit coupling, which narrows the ground state's gap by 0.08 eV. Unless it is said below, a deep level stays put while those edges move, so its depth changes by that edge's shift.", "A charge between +4 and +2 may be stable too. The level (+2/−1) takes more than one electron at once (negative U), and there the charge +1 lies 0.16 eV higher and 0 lies 0.52 eV higher. At the level (−1/−2) the hole is localised on a pair of O that were 2.67 Å apart. Its energy is taken from the orbital that it empties, in the distorted cell with that orbital filled, since r²SCAN would spread it out, and moves with the valence-band top from r²SCAN to HSE06.", "At a charge of −2, its 6 nearest O (at first 2.07 Å away) move about 0.15 Å outwards. At a charge of +2, one O atom nearby moves 1.8 Å, and then has 2 O at 1.47 Å. At a charge of +4, one O atom nearby moves 1.8 Å, into the empty site, and then has 2 O at 1.45 Å, while one other O atom moves 1.3 Å, and 4 atoms have between them formed 3 O–O bonds of 1.44 Å. At a charge of −1 the defect has the localised hole. It is shared by two O, which close from 2.67 to 2.37 Å and hold 59% and 30% of its orbital.", "At a charge of 0 it or the atoms near it can rearrange, but the best such structure that was found misses being stable by 0.52 eV where it comes nearest: one O atom nearby moves 1.1 Å, and then has 1 O at 1.49 Å.", "Where this defect's charge is +4, +3, +2 or +1, an atom has left its site, or a carrier lies some way off, so the defect has no clear centre. The size correction's point charge is then put at whichever of several places, among the defect's parts, makes the correction largest. One point charge describes so extended a defect only roughly, so those energies and their levels are less sure.", "With the Fermi level at the valence-band top, W on Mg's site and a distant vacancy of W together cost 5.8 eV less, so there this vacancy may turn into such a pair. By this method a hole also traps itself in the perfect crystal, by 0.85 eV, so no more than the rest of its depth binds it to the defect.", "O₂ is taken as no richer than at 1000 K and 1 bar, and all else is at 0 K. With the Fermi level near enough to the valence-band top, or less than 1.38 eV below the conduction-band bottom, its energy may be below zero, and if so it would form until it had pushed the Fermi level back.", "By this method, the last hole at a charge of +4 is bound hardly more deeply, if at all, than one that traps itself in the perfect crystal, which gains 0.85 eV with its self-interaction avoided. So it may belong or pass to the host, and that charge may not be stable. Only the nearest neighbours are listed, so longer bonds may be left out. In such a compound of W, HSE06's gap may be too wide as well as too narrow, and the levels' depths err with it. The edges' error also passes into the formation energies of charged states, and of those with a shallow or localised carrier.", "At one or more charges, the potentials at the distant atoms, on which the correction for the supercell's size is aligned, disagree among themselves. So that correction is unusually uncertain there, and the values that it's likeliest to spoil aren't given."]}, "run_times": {"this_property": ["Our DFT code, r²SCAN single point (20 atoms, 36 k-points): 10 s on 4 vCPUs (AMD EPYC).", "Our DFT code, HSE06 single point with band energies (20 atoms, 24 k-points, bands at 4 k-points): 66 s on 16 vCPUs (AMD EPYC).", "Our DFT code, r²SCAN single point with band energies (20 atoms, 90 k-points, bands at 4 k-points): 12 s on 4 vCPUs (AMD EPYC).", "Our DFT code, r²SCAN DFPT Γ-point phonons, permittivity and Born charges with their ground state (20 atoms, 36 k-points, further k-points of its own for the field's response): 56 s on 16 vCPUs (AMD EPYC).", "pydefect, finite-size charge corrections, 58 runs: 1 to 4 s each on 4 vCPUs, summing to 2.7 min.", "Its runs, timed or not, include those on the perfect crystal, and any on an element, but not those behind its hull of competing phases."]}}